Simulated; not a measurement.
{"material": "Al on β-Ga₂O₃(010)", "family": "contacts to zinc oxide and gallium oxide", "design": {"semiconductor": "beta-Ga2O3", "face": "(010)", "contact": "Al"}, "name": "Al on β-Ga₂O₃(010)", "semiconductor": "beta-Ga2O3", "semiconductor_face": "(010)", "contact": "Al", "contact_structure": "fcc", "contact_space_group": "Fm-3m", "spin": "none, so any magnetic order is left out", "terminating_element": null, "segregated_element": null, "method": "Periodic cells of alternating semiconductor and contact, each with two interfaces and its own orientation of the contact, which takes the strain. The learned potential PET-MAD chose each cell's endings and arrangement. The DFT code then relaxed all but the semiconductor's middle in r²SCAN (PAW, 480 eV). A barrier joins r²SCAN's Fermi level to the bulk's HSE06 band edges through the electrostatic potential in that middle. It and the interface energy are means of the cell's two interfaces. The interface energy is against the bulk semiconductor and the strained contact, whose strain energy is the learned potential's, at the chemical potentials given, which are in the middle of any range that is left free, and against the pure element for any added atoms. That with no reservoir has each cell at the potentials that favour it least, of those that the two crystals allow. A relaxation has settled once its forces are under 0.12 eV/Å and the next step promises under 0.03 eV, or once they are under 0.35 eV/Å and two steps have gained under 0.03 eV.", "check_against_measurements": {"summary": "This method failed its comparison with measurements on such contacts. Against published electron barriers of 28 contacts on ZnO and β-Ga₂O₃, it was 0.57 eV off (root mean square), and 0.28 eV too low on average. The difference between two contacts was 0.75 eV off, which is worse than the 0.25 eV of predicting none, as it makes barriers vary with the metal far more than measured ones do. Compounds and interface energies are unchecked. That comparison came before the search was made to favour stoichiometric faces, and a rerun of most of its cases was still worse than predicting none. The calculated gaps of ZnO and β-Ga₂O₃ are only 2.50 and 4.19 eV, against a measured 3.35 (as quoted in Allen's thesis, University of Canterbury, 2008) and 4.88 (as quoted by Mock et al., Physical Review B 96, 245205, 2017), so hole barriers are probably too low. So these values are this method's, and aren't known to be a real contact's.", "properties": {}}, "notes": ["every interface is clean and at 0 K; the search lets the outer 3 to 4 Å of each crystal mix, which for a reactive metal can take up most or all of the contact, as that may be only 11 Å thick", "the search is short and can miss the lowest arrangement, and the barriers have no image lowering or band bending", "the k-mesh is shifted to leave out the zone's centre, so states at a band's very edge aren't sampled; a negative barrier means that the Fermi level lies in the band, and its size is rough", "in choosing the cells, any more or less O than a stoichiometric face has was priced at whichever end of the semiconductor's range of chemical potentials favours it least"], "caution": "Some of these results are doubtful; see the notes after them.", "electron_barrier_eV": -0.03, "hole_barrier_eV": 4.21, "hse06_band_gap_eV": 4.19, "interface_energy_J_per_m2": -2.82, "interface_energy_with_no_reservoir_J_per_m2": -1.06, "values_are": "means over the cells", "cells_without_a_result": 0, "barrier_standard_error_eV": 0.19, "barrier_standard_error_is": "from the 0.27 eV by which such a contact's cells usually scatter", "chemical_potentials_against_the_elements_eV": {"Ga": -2.61, "O": -1.74, "Al": 0.0}, "cells": [{"contact_face": "(111)", "contact_strains_percent": [6.9, -6.3], "area_angstrom2": 69.1, "formula": "Al57Ga63O105", "electron_barrier_eV": -0.0, "hole_barrier_eV": 4.19, "interface_energy_J_per_m2": -3.4, "rough_electron_barriers_at_the_semiconductors_upper_and_lower_faces_from_the_field_in_its_middle_eV": [-0.06, 0.05], "k_mesh": [6, 2, 1], "largest_force_eV_per_angstrom": 0.072, "relaxation_settled": true, "thickest_mixed_layer_angstrom": 2.8, "contact_atoms": 57, "contact_atoms_over_3.6_angstrom_from_the_semiconductors": 26, "structure_from_the_learned_potential": {"lattice_angstrom": [[5.808, 0.0, 0.0], [2.884, 11.902, 0.0], [1.281, 4.743, 39.677]], "species": ["Al", "Al", "Al", "Al", "Al", "Al", "Al", "Al", "Al", "Al", "Ga", "Al", "O", "Al", "Al", "Al", "Ga", "Al", "O", "Al", "O", "O", "O", "O", "O", "Al", "O", "O", "O", "O", "O", "Ga", "Ga", "O", "Ga", "Ga", "Ga", "Ga", "O", "O", "O", "O", "Ga", "Ga", "O", "O", "O", "O", "O", "O", "O", "O", "Ga", "Ga", "Ga", "Ga", "Ga", "Ga", "Ga", "Ga", "O", "O", "O", "O", "O", "O", "Ga", "Ga", "Ga", "Ga", "O", "O", "O", "O", "O", "O", "Ga", "Ga", "Ga", "Ga", "O", "O", "O", "O", "O", "O", "Ga", "Ga", "Ga", "Ga", "O", "O", "O", "O", "O", "O", "Ga", "Ga", "Ga", "Ga", "O", "O", "O", "O", "O", "O", "Ga", "Ga", "Ga", "Ga", "O", "O", "O", "O", "O", "O", "Ga", "Ga", "Ga", "Ga", "O", "O", "O", "O", "O", "O", "Ga", "Ga", "Ga", "Ga", "O", "O", "O", "O", "O", "O", "Ga", "Ga", "Ga", "Ga", "O", "O", "O", "O", "O", "O", "Ga", "Ga", "Ga", "Ga", "O", "O", "O", "O", "O", "O", "Ga", "Ga", "O", "O", "Ga", "O", "O", "O", "O", "Ga", "Ga", "O", "O", "Ga", "O", "Ga", "O", "Ga", "O", "O", "Al", "Al", "O", "O", "Al", "O", "O", "O", "Ga", "O", "O", "O", "Al", "Al", "Al", "Al", "Al", "Al", "Al", "Al", "Al", "Al", "Al", "Al", "Al", "Al", "Al", "Al", "Al", "Al", "Al", "Al", "Al", "Al", "Al", "Al", "Al", "Al", "Al", "Al", "Al", "Al", "Al", "Al", "Al", "Al", "Al", "Al", "Al"], "cartesian_positions_angstrom": [[6.156, 1.338, -16.932], [3.204, 1.656, -16.798], [2.949, 10.094, -16.301], [5.828, 10.056, -16.344], [5.441, 5.862, -15.854], [2.617, 5.717, -15.863], [1.028, 3.584, -15.423], [7.209, 7.956, -15.565], [4.309, 8.156, -15.017], [3.999, 3.589, -14.877], [4.581, 11.927, -15.034], [4.528, 0.184, -15.048], [7.168, 8.247, -13.719], [1.423, 1.997, -13.466], [7.189, 10.04, -13.44], [4.199, 5.808, -13.3], [4.432, 9.054, -12.49], [7.034, 7.078, -12.426], [5.71, 5.926, -12.247], [4.207, 2.816, -12.253], [2.809, 6.266, -12.233], [5.777, 1.778, -12.267], [2.634, 2.023, -12.148], [2.804, 10.249, -12.265], [5.978, 10.061, -12.13], [5.788, 0.053, -11.698], [7.202, 7.966, -10.828], [4.346, 3.838, -10.785], [1.392, 0.081, -10.664], [4.394, 0.028, -10.634], [4.475, 8.154, -10.702], [5.879, 4.844, -10.665], [7.106, 9.993, -10.55], [1.605, 3.898, -10.516], [3.042, 7.09, -10.54], [1.588, 1.99, -10.473], [4.26, 10.848, -9.173], [4.448, 1.073, -9.102], [5.84, 9.829, -9.143], [2.681, 9.9, -9.172], [5.801, 5.955, -9.204], [2.89, 2.08, -9.102], [2.987, 4.082, -9.12], [5.668, 7.856, -9.108], [6.018, 2.007, -9.1], [2.898, 6.003, -9.127], [4.376, 11.844, -7.629], [7.097, 8.009, -7.682], [4.329, 0.04, -7.596], [4.206, 4.036, -7.641], [4.474, 7.905, -7.614], [1.592, 3.924, -7.611], [5.816, 4.897, -7.625], [2.869, 7.031, -7.568], [7.334, 10.017, -7.569], [1.377, 1.895, -7.543], [4.349, 10.829, -6.075], [4.36, 1.081, -6.059], [2.992, 4.066, -6.058], [5.696, 7.835, -6.043], [2.746, 9.919, -6.1], [5.959, 1.979, -6.09], [5.935, 9.828, -6.121], [2.772, 2.059, -6.111], [2.843, 5.993, -6.084], [5.845, 5.915, -6.105], [5.802, 4.873, -4.557], [2.89, 7.029, -4.557], [7.328, 10.013, -4.557], [1.364, 1.888, -4.557], [4.192, 3.996, -4.557], [4.5, 7.906, -4.557], [1.58, 3.888, -4.557], [7.111, 8.013, -4.557], [4.309, 0.045, -4.557], [4.382, 11.857, -4.557], [4.339, 10.824, -3.038], [4.352, 1.078, -3.038], [2.982, 4.062, -3.038], [5.709, 7.839, -3.038], [2.729, 9.947, -3.038], [5.962, 1.955, -3.038], [5.926, 9.839, -3.038], [2.766, 2.062, -3.038], [2.847, 5.996, -3.038], [5.844, 5.906, -3.038], [5.802, 4.873, -1.519], [2.89, 7.029, -1.519], [7.328, 10.013, -1.519], [1.364, 1.888, -1.519], [4.192, 3.996, -1.519], [4.5, 7.906, -1.519], [1.58, 3.888, -1.519], [7.111, 8.013, -1.519], [4.309, 0.045, -1.519], [4.382, 11.857, -1.519], [4.339, 10.824, 0.0], [4.352, 1.078, 0.0], [2.982, 4.062, 0.0], [5.709, 7.839, 0.0], [2.729, 9.947, 0.0], [5.962, 1.955, 0.0], [5.926, 9.839, 0.0], [2.766, 2.062, 0.0], [2.847, 5.996, 0.0], [5.844, 5.906, 0.0], [5.802, 4.873, 1.519], [2.89, 7.029, 1.519], [7.328, 10.013, 1.519], [1.364, 1.888, 1.519], [4.192, 3.996, 1.519], [4.5, 7.906, 1.519], [1.58, 3.888, 1.519], [7.111, 8.013, 1.519], [4.309, 0.045, 1.519], [4.382, 11.857, 1.519], [4.339, 10.824, 3.038], [4.352, 1.078, 3.038], [2.982, 4.062, 3.038], [5.709, 7.839, 3.038], [2.729, 9.947, 3.038], [5.962, 1.955, 3.038], [5.926, 9.839, 3.038], [2.766, 2.062, 3.038], [2.847, 5.996, 3.038], [5.844, 5.906, 3.038], [5.802, 4.873, 4.557], [2.89, 7.029, 4.557], [7.328, 10.013, 4.557], [1.364, 1.888, 4.557], [4.192, 3.996, 4.557], [4.5, 7.906, 4.557], [1.58, 3.888, 4.557], [7.111, 8.013, 4.557], [4.309, 0.045, 4.557], [4.382, 11.857, 4.557], [4.337, 10.85, 6.091], [4.354, 1.076, 6.062], [2.986, 4.061, 6.034], [5.704, 7.837, 6.026], [2.741, 9.94, 6.104], [5.96, 1.96, 6.104], [5.916, 9.85, 6.115], [2.763, 2.054, 6.129], [2.845, 5.989, 6.092], [5.857, 5.907, 6.101], [7.323, 10.032, 7.553], [1.356, 1.884, 7.581], [5.813, 4.856, 7.595], [2.892, 7.02, 7.595], [4.205, 3.973, 7.592], [4.505, 7.892, 7.589], [1.59, 3.874, 7.634], [7.13, 8.025, 7.641], [4.299, 0.06, 7.626], [4.366, 11.858, 7.668], [5.734, 7.802, 9.023], [3.004, 4.083, 9.055], [5.899, 5.882, 9.146], [5.929, 2.002, 9.118], [4.318, 1.126, 9.113], [2.866, 6.006, 9.15], [5.848, 9.841, 9.163], [2.703, 9.981, 9.18], [2.738, 2.096, 9.207], [4.296, 10.891, 9.237], [7.188, 10.102, 10.507], [4.229, 4.068, 10.596], [4.555, 7.906, 10.592], [1.265, 1.894, 10.62], [7.168, 7.961, 10.627], [2.945, 7.031, 10.667], [4.277, 0.109, 10.667], [5.872, 4.9, 10.698], [1.64, 3.866, 10.752], [4.322, 11.899, 10.808], [5.78, 8.01, 11.9], [3.102, 3.951, 12.003], [5.854, 1.998, 12.156], [6.362, 9.706, 12.17], [4.411, 0.917, 12.239], [2.969, 5.938, 12.245], [6.042, 6.119, 12.239], [3.097, 2.126, 12.476], [3.765, 11.169, 12.543], [4.662, 7.883, 13.323], [4.499, 4.204, 13.243], [1.688, 3.975, 13.39], [4.504, 6.047, 13.438], [7.298, 10.38, 13.6], [5.865, 3.102, 13.593], [1.608, 5.826, 13.576], [3.971, 9.074, 14.475], [2.698, 2.445, 14.301], [2.126, -0.283, 14.66], [7.361, 8.192, 15.27], [0.51, 1.55, 15.833], [3.253, 6.053, 15.833], [5.96, 5.83, 15.858], [5.737, 9.866, 16.579], [2.534, 11.003, 16.274], [3.468, 0.947, 16.564], [4.546, 3.51, 16.356], [1.81, 3.792, 16.525], [3.362, 8.638, 17.242], [4.848, 1.742, 18.797], [6.126, 4.164, 18.682], [1.725, 6.502, 18.006], [1.893, 8.753, 19.569], [3.421, 11.102, 18.901], [1.813, 1.7, 18.622], [3.265, 4.121, 18.73], [4.673, 6.456, 18.102], [4.964, 8.816, 19.492], [6.329, 11.195, 18.898], [0.45, 1.444, 21.217], [1.784, 3.939, 20.946], [3.207, 6.324, 20.43], [3.403, 8.659, 21.826], [4.932, 10.981, 21.39], [3.295, 1.519, 21.066], [4.75, 3.985, 21.012], [6.113, 6.389, 20.415], [6.253, 8.544, 22.09], [1.956, 11.013, 21.308]]}, "structure_relaxed_in_r2scan": {"lattice_angstrom": [[5.808, 0.0, 0.0], [2.884, 11.902, 0.0], [0.853, 4.876, 39.377]], "species": ["Al", "Al", "Al", "Al", "Al", "Al", "Al", "Al", "Al", "Al", "Ga", "Al", "O", "Al", "Al", "Al", "Ga", "Al", "O", "Al", "O", "O", "O", "O", "O", "Al", "O", "O", "O", "O", "O", "Ga", "Ga", "O", "Ga", "Ga", "Ga", "Ga", "O", "O", "O", "O", "Ga", "Ga", "O", "O", "O", "O", "O", "O", "O", "O", "Ga", "Ga", "Ga", "Ga", "Ga", "Ga", "Ga", "Ga", "O", "O", "O", "O", "O", "O", "Ga", "Ga", "Ga", "Ga", "O", "O", "O", "O", "O", "O", "Ga", "Ga", "Ga", "Ga", "O", "O", "O", "O", "O", "O", "Ga", "Ga", "Ga", "Ga", "O", "O", "O", "O", "O", "O", "Ga", "Ga", "Ga", "Ga", "O", "O", "O", "O", "O", "O", "Ga", "Ga", "Ga", "Ga", "O", "O", "O", "O", "O", "O", "Ga", "Ga", "Ga", "Ga", "O", "O", "O", "O", "O", "O", "Ga", "Ga", "Ga", "Ga", "O", "O", "O", "O", "O", "O", "Ga", "Ga", "Ga", "Ga", "O", "O", "O", "O", "O", "O", "Ga", "Ga", "Ga", "Ga", "O", "O", "O", "O", "O", "O", "Ga", "Ga", "O", "O", "Ga", "O", "O", "O", "O", "Ga", "Ga", "O", "O", "Ga", "O", "Ga", "O", "Ga", "O", "O", "Al", "Al", "O", "O", "Al", "O", "O", "O", "Ga", "O", "O", "O", "Al", "Al", "Al", "Al", "Al", "Al", "Al", "Al", "Al", "Al", "Al", "Al", "Al", "Al", "Al", "Al", "Al", "Al", "Al", "Al", "Al", "Al", "Al", "Al", "Al", "Al", "Al", "Al", "Al", "Al", "Al", "Al", "Al", "Al", "Al", "Al", "Al"], "cartesian_positions_angstrom": [[6.525, 1.24, -16.628], [3.56, 1.288, -16.624], [2.682, 10.249, -16.087], [5.544, 10.043, -16.24], [5.468, 5.824, -15.754], [2.727, 5.775, -15.729], [1.152, 3.686, -15.184], [7.102, 7.975, -15.554], [4.139, 8.062, -15.003], [4.084, 3.494, -14.86], [4.883, 11.903, -14.669], [4.888, 0.46, -14.527], [7.08, 8.239, -13.708], [1.43, 2.038, -13.311], [7.148, 10.05, -13.439], [4.149, 5.722, -13.277], [4.366, 9.032, -12.494], [6.989, 7.073, -12.422], [5.66, 5.923, -12.213], [4.213, 2.884, -12.189], [2.762, 6.236, -12.214], [5.848, 1.982, -11.997], [2.663, 2.083, -12.028], [2.715, 10.134, -12.128], [5.922, 10.021, -12.12], [5.725, 0.075, -11.861], [7.152, 7.917, -10.779], [4.304, 3.915, -10.701], [1.301, 0.081, -10.692], [4.383, 0.033, -10.663], [4.438, 8.127, -10.662], [5.859, 4.891, -10.63], [7.123, 9.998, -10.599], [1.558, 3.931, -10.424], [3.011, 7.058, -10.538], [1.482, 2.002, -10.47], [4.241, 10.854, -9.238], [4.403, 1.052, -9.143], [5.849, 9.847, -9.138], [2.655, 9.909, -9.147], [5.79, 5.971, -9.142], [2.834, 2.065, -9.056], [3.005, 4.071, -9.147], [5.646, 7.879, -9.146], [5.968, 1.991, -9.03], [2.897, 6.001, -9.089], [4.362, 11.833, -7.651], [7.085, 8.02, -7.637], [4.302, 0.032, -7.604], [4.199, 4.031, -7.617], [4.477, 7.93, -7.598], [1.59, 3.908, -7.556], [5.818, 4.892, -7.614], [2.871, 7.052, -7.569], [7.327, 10.018, -7.585], [1.37, 1.884, -7.552], [4.34, 10.835, -6.104], [4.351, 1.066, -6.085], [2.984, 4.069, -6.088], [5.696, 7.845, -6.08], [2.733, 9.94, -6.077], [5.959, 1.942, -6.058], [5.926, 9.84, -6.084], [2.768, 2.055, -6.077], [2.84, 6.005, -6.073], [5.839, 5.917, -6.082], [5.802, 4.873, -4.557], [2.89, 7.029, -4.557], [7.328, 10.013, -4.557], [1.364, 1.888, -4.557], [4.192, 3.996, -4.557], [4.5, 7.906, -4.557], [1.58, 3.888, -4.557], [7.111, 8.013, -4.557], [4.309, 0.045, -4.557], [4.382, 11.857, -4.557], [4.339, 10.824, -3.038], [4.352, 1.078, -3.038], [2.982, 4.062, -3.038], [5.709, 7.839, -3.038], [2.729, 9.947, -3.038], [5.962, 1.955, -3.038], [5.926, 9.839, -3.038], [2.766, 2.062, -3.038], [2.847, 5.996, -3.038], [5.844, 5.906, -3.038], [5.802, 4.873, -1.519], [2.89, 7.029, -1.519], [7.328, 10.013, -1.519], [1.364, 1.888, -1.519], [4.192, 3.996, -1.519], [4.5, 7.906, -1.519], [1.58, 3.888, -1.519], [7.111, 8.013, -1.519], [4.309, 0.045, -1.519], [4.382, 11.857, -1.519], [4.339, 10.824, 0.0], [4.352, 1.078, 0.0], [2.982, 4.062, 0.0], [5.709, 7.839, 0.0], [2.729, 9.947, 0.0], [5.962, 1.955, 0.0], [5.926, 9.839, 0.0], [2.766, 2.062, 0.0], [2.847, 5.996, 0.0], [5.844, 5.906, 0.0], [5.802, 4.873, 1.519], [2.89, 7.029, 1.519], [7.328, 10.013, 1.519], [1.364, 1.888, 1.519], [4.192, 3.996, 1.519], [4.5, 7.906, 1.519], [1.58, 3.888, 1.519], [7.111, 8.013, 1.519], [4.309, 0.045, 1.519], [4.382, 11.857, 1.519], [4.339, 10.824, 3.038], [4.352, 1.078, 3.038], [2.982, 4.062, 3.038], [5.709, 7.839, 3.038], [2.729, 9.947, 3.038], [5.962, 1.955, 3.038], [5.926, 9.839, 3.038], [2.766, 2.062, 3.038], [2.847, 5.996, 3.038], [5.844, 5.906, 3.038], [5.802, 4.873, 4.557], [2.89, 7.029, 4.557], [7.328, 10.013, 4.557], [1.364, 1.888, 4.557], [4.192, 3.996, 4.557], [4.5, 7.906, 4.557], [1.58, 3.888, 4.557], [7.111, 8.013, 4.557], [4.309, 0.045, 4.557], [4.382, 11.857, 4.557], [4.348, 10.842, 6.105], [4.356, 1.078, 6.078], [2.985, 4.065, 6.06], [5.719, 7.846, 6.059], [2.735, 9.964, 6.08], [5.97, 1.952, 6.081], [5.932, 9.844, 6.089], [2.77, 2.066, 6.081], [2.854, 6.0, 6.083], [5.861, 5.908, 6.079], [7.356, 10.038, 7.616], [1.367, 1.885, 7.599], [5.824, 4.883, 7.606], [2.913, 7.022, 7.612], [4.216, 4.006, 7.565], [4.53, 7.88, 7.586], [1.6, 3.897, 7.596], [7.142, 8.014, 7.597], [4.317, 0.065, 7.609], [4.409, 11.865, 7.641], [5.771, 7.846, 9.052], [3.017, 4.063, 9.055], [5.907, 5.891, 9.148], [5.929, 2.006, 9.097], [4.327, 1.099, 9.13], [2.872, 5.99, 9.144], [5.982, 9.836, 9.152], [2.796, 9.967, 9.091], [2.749, 2.094, 9.14], [4.412, 10.858, 9.211], [7.519, 10.052, 10.705], [4.231, 4.07, 10.57], [4.56, 7.849, 10.575], [1.232, 1.871, 10.638], [7.182, 7.962, 10.649], [2.943, 6.998, 10.693], [4.285, 0.106, 10.656], [5.872, 4.905, 10.707], [1.636, 3.845, 10.714], [4.366, 11.918, 10.727], [5.743, 8.009, 11.91], [3.099, 3.926, 11.987], [5.807, 1.989, 12.136], [6.23, 9.702, 12.185], [4.381, 0.866, 12.256], [2.951, 5.901, 12.255], [6.034, 6.105, 12.234], [3.058, 2.097, 12.436], [3.674, 10.817, 12.254], [4.596, 7.834, 13.304], [4.507, 4.19, 13.177], [1.666, 3.939, 13.358], [4.496, 6.004, 13.479], [6.963, 10.474, 13.68], [5.822, 3.068, 13.596], [1.588, 5.792, 13.586], [3.894, 8.931, 14.52], [2.57, 2.381, 14.233], [1.659, -0.299, 14.495], [7.27, 8.245, 15.332], [0.399, 1.57, 15.818], [3.196, 6.063, 15.837], [5.934, 5.872, 15.824], [5.625, 10.048, 16.344], [2.495, 10.904, 16.207], [3.425, 0.865, 16.214], [4.5, 3.546, 16.314], [1.78, 3.785, 16.495], [3.362, 8.616, 17.26], [4.863, 1.677, 18.4], [6.14, 4.096, 18.702], [1.637, 6.556, 17.997], [1.857, 8.794, 19.575], [3.412, 11.122, 18.798], [1.872, 1.676, 18.408], [3.297, 4.068, 18.713], [4.65, 6.437, 18.089], [4.881, 8.772, 19.524], [6.288, 11.217, 18.736], [0.46, 1.458, 20.881], [1.886, 3.872, 21.009], [3.152, 6.276, 20.382], [3.381, 8.572, 21.875], [4.873, 10.999, 21.27], [3.379, 1.456, 20.744], [4.83, 3.909, 21.062], [6.082, 6.3, 20.396], [6.221, 8.536, 21.953], [1.956, 11.012, 21.262]]}}, {"contact_face": "(100)", "contact_strains_percent": [5.4, 2.9], "area_angstrom2": 69.1, "formula": "Al58Ga60O97", "electron_barrier_eV": -0.06, "hole_barrier_eV": 4.24, "interface_energy_J_per_m2": -2.25, "rough_electron_barriers_at_the_semiconductors_upper_and_lower_faces_from_the_field_in_its_middle_eV": [0.13, -0.24], "k_mesh": [6, 2, 1], "largest_force_eV_per_angstrom": 0.108, "relaxation_settled": true, "thickest_mixed_layer_angstrom": 2.8, "contact_atoms": 58, "contact_atoms_over_3.6_angstrom_from_the_semiconductors": 27, "structure_from_the_learned_potential": {"lattice_angstrom": [[5.808, 0.0, 0.0], [2.884, 11.902, 0.0], [3.476, 4.069, 38.369]], "species": ["Al", "Al", "Al", "Al", "Al", "Al", "Al", "Al", "Ga", "Al", "Al", "Al", "Al", "Al", "Al", "O", "O", "O", "O", "Al", "O", "Al", "O", "Ga", "O", "Al", "O", "Ga", "O", "Ga", "O", "O", "O", "O", "Ga", "Ga", "O", "O", "O", "Ga", "O", "O", "Ga", "O", "Ga", "Ga", "Ga", "Ga", "Ga", "Ga", "O", "O", "O", "O", "O", "O", "Ga", "Ga", "Ga", "Ga", "O", "O", "O", "O", "O", "O", "Ga", "Ga", "Ga", "Ga", "O", "O", "O", "O", "O", "O", "Ga", "Ga", "Ga", "Ga", "O", "O", "O", "O", "O", "O", "Ga", "Ga", "Ga", "Ga", "O", "O", "O", "O", "O", "O", "Ga", "Ga", "Ga", "Ga", "O", "O", "O", "O", "O", "O", "Ga", "Ga", "Ga", "Ga", "O", "O", "O", "O", "O", "O", "Ga", "Ga", "Ga", "Ga", "O", "O", "O", "O", "O", "O", "Ga", "Ga", "Ga", "Ga", "O", "O", "O", "O", "O", "O", "Ga", "Ga", "Ga", "Ga", "O", "O", "O", "O", "O", "O", "O", "O", "O", "O", "Ga", "Ga", "Ga", "Ga", "O", "O", "Ga", "Ga", "O", "O", "Ga", "Ga", "O", "O", "O", "O", "O", "Al", "Al", "O", "O", "O", "Al", "O", "Al", "Al", "Al", "Ga", "O", "Al", "Al", "Ga", "Al", "Al", "Al", "Al", "Al", "Al", "Al", "Al", "Al", "Al", "Al", "Al", "Al", "Al", "Al", "Al", "Al", "Al", "Al", "Al", "Al", "Al", "Al", "Al", "Al", "Al", "Al", "Al", "Al", "Al", "Al", "Al", "Al"], "cartesian_positions_angstrom": [[4.934, 9.293, -14.952], [8.042, 9.346, -14.848], [2.328, 0.559, -14.536], [2.421, 3.526, -14.582], [5.138, 6.43, -14.601], [5.252, 3.559, -14.548], [5.314, 0.35, -14.504], [2.295, 6.48, -14.551], [6.293, 10.388, -13.196], [6.546, 7.948, -12.782], [3.715, 8.143, -12.667], [1.014, 3.736, -12.412], [3.867, 11.133, -12.394], [3.838, 3.167, -12.243], [4.065, 0.661, -12.182], [3.164, 9.616, -11.67], [6.712, 5.286, -11.398], [3.808, 6.836, -11.318], [7.0, 7.914, -10.823], [5.024, 5.602, -10.812], [1.377, 0.011, -10.784], [2.155, 6.414, -10.73], [3.97, 4.18, -10.682], [1.237, 1.905, -10.656], [7.21, 11.734, -10.592], [7.397, 9.85, -10.603], [5.781, 9.702, -9.484], [4.26, 10.79, -9.291], [2.745, 2.082, -9.199], [4.313, 1.005, -9.163], [5.541, 6.06, -9.168], [5.895, 1.942, -9.109], [2.65, 9.876, -9.095], [2.582, 5.896, -9.1], [3.036, 3.991, -8.972], [5.735, 7.919, -8.928], [4.374, 11.79, -7.718], [1.54, 3.858, -7.679], [4.268, 0.024, -7.604], [5.818, 4.908, -7.669], [7.116, 8.037, -7.617], [4.435, 7.981, -7.569], [2.884, 7.008, -7.63], [4.225, 4.005, -7.561], [1.32, 1.836, -7.599], [7.432, 10.039, -7.493], [4.384, 10.856, -6.096], [4.333, 1.08, -6.064], [2.974, 4.065, -6.014], [5.703, 7.834, -6.005], [2.793, 9.932, -6.047], [5.956, 1.928, -6.101], [5.955, 9.834, -6.137], [2.75, 2.069, -6.147], [2.838, 5.996, -6.107], [5.856, 5.909, -6.127], [5.802, 4.873, -4.557], [2.89, 7.029, -4.557], [7.328, 10.013, -4.557], [1.364, 1.888, -4.557], [4.192, 3.996, -4.557], [4.5, 7.906, -4.557], [1.58, 3.888, -4.557], [7.111, 8.013, -4.557], [4.309, 0.045, -4.557], [4.382, 11.857, -4.557], [4.339, 10.824, -3.038], [4.352, 1.078, -3.038], [2.982, 4.062, -3.038], [5.709, 7.839, -3.038], [2.729, 9.947, -3.038], [5.962, 1.955, -3.038], [5.926, 9.839, -3.038], [2.766, 2.062, -3.038], [2.847, 5.996, -3.038], [5.844, 5.906, -3.038], [5.802, 4.873, -1.519], [2.89, 7.029, -1.519], [7.328, 10.013, -1.519], [1.364, 1.888, -1.519], [4.192, 3.996, -1.519], [4.5, 7.906, -1.519], [1.58, 3.888, -1.519], [7.111, 8.013, -1.519], [4.309, 0.045, -1.519], [4.382, 11.857, -1.519], [4.339, 10.824, 0.0], [4.352, 1.078, 0.0], [2.982, 4.062, 0.0], [5.709, 7.839, 0.0], [2.729, 9.947, 0.0], [5.962, 1.955, 0.0], [5.926, 9.839, 0.0], [2.766, 2.062, 0.0], [2.847, 5.996, 0.0], [5.844, 5.906, 0.0], [5.802, 4.873, 1.519], [2.89, 7.029, 1.519], [7.328, 10.013, 1.519], [1.364, 1.888, 1.519], [4.192, 3.996, 1.519], [4.5, 7.906, 1.519], [1.58, 3.888, 1.519], [7.111, 8.013, 1.519], [4.309, 0.045, 1.519], [4.382, 11.857, 1.519], [4.339, 10.824, 3.038], [4.352, 1.078, 3.038], [2.982, 4.062, 3.038], [5.709, 7.839, 3.038], [2.729, 9.947, 3.038], [5.962, 1.955, 3.038], [5.926, 9.839, 3.038], [2.766, 2.062, 3.038], [2.847, 5.996, 3.038], [5.844, 5.906, 3.038], [5.802, 4.873, 4.557], [2.89, 7.029, 4.557], [7.328, 10.013, 4.557], [1.364, 1.888, 4.557], [4.192, 3.996, 4.557], [4.5, 7.906, 4.557], [1.58, 3.888, 4.557], [7.111, 8.013, 4.557], [4.309, 0.045, 4.557], [4.382, 11.857, 4.557], [4.352, 10.835, 6.068], [4.337, 1.071, 6.064], [2.988, 4.072, 6.056], [5.701, 7.827, 6.057], [2.753, 9.942, 6.078], [5.937, 1.959, 6.08], [5.927, 9.839, 6.119], [2.762, 2.063, 6.111], [2.848, 6.001, 6.106], [5.845, 5.9, 6.11], [7.338, 10.014, 7.518], [1.354, 1.889, 7.52], [2.884, 7.051, 7.597], [5.802, 4.851, 7.608], [1.574, 3.854, 7.637], [7.112, 8.049, 7.65], [4.493, 7.941, 7.639], [4.281, 0.037, 7.621], [4.41, 11.869, 7.626], [4.192, 3.966, 7.643], [2.732, 10.055, 9.068], [5.949, 1.871, 9.092], [2.865, 5.968, 9.123], [5.816, 5.909, 9.135], [2.998, 4.078, 9.139], [5.668, 7.818, 9.152], [4.338, 1.03, 9.15], [4.344, 10.878, 9.16], [2.808, 2.058, 9.188], [5.88, 9.879, 9.256], [1.367, 2.116, 10.47], [7.366, 9.809, 10.489], [7.093, 7.987, 10.528], [1.593, 3.96, 10.563], [2.794, 6.995, 10.618], [5.871, 4.976, 10.696], [4.451, 7.804, 10.708], [1.481, 0.065, 10.782], [4.341, 3.945, 10.798], [4.304, 0.034, 10.851], [2.743, 10.067, 11.909], [2.922, 11.879, 11.964], [2.868, 0.035, 12.054], [5.864, 1.927, 12.058], [2.801, 1.899, 12.149], [6.032, 6.029, 12.259], [4.286, 2.97, 12.287], [3.084, 6.42, 12.392], [4.756, 7.304, 12.431], [1.68, 5.757, 13.317], [1.39, 2.223, 13.363], [5.718, 9.651, 13.465], [1.556, 3.974, 13.506], [2.628, 9.688, 13.662], [4.153, 11.756, 14.432], [4.391, 3.719, 14.784], [4.278, 8.242, 15.275], [1.462, 3.895, 15.422], [7.206, 8.117, 15.353], [5.672, 5.975, 15.745], [3.001, 5.958, 15.815], [2.931, 1.602, 15.928], [5.715, 1.683, 15.998], [5.786, 10.481, 16.139], [2.759, 10.499, 16.309], [1.418, 0.178, 17.925], [4.266, 0.199, 17.969], [4.312, 3.09, 17.98], [4.343, 6.056, 18.116], [4.311, 8.911, 17.967], [1.417, 3.017, 18.003], [7.217, 6.005, 17.987], [7.179, 8.861, 18.022], [2.841, 1.604, 19.941], [5.758, 1.574, 19.932], [5.791, 4.577, 19.918], [5.785, 7.474, 20.008], [5.71, 10.454, 19.781], [2.848, 4.58, 19.917], [2.863, 7.502, 19.981], [2.851, 10.467, 19.776], [4.298, 3.19, 21.779], [1.375, 3.133, 21.839], [7.293, 6.017, 21.951], [7.225, 9.02, 21.833], [4.244, -0.09, 21.67], [4.327, 6.072, 21.946], [4.332, 9.035, 21.861], [1.383, -0.016, 21.77]]}, "structure_relaxed_in_r2scan": {"lattice_angstrom": [[5.808, 0.0, 0.0], [2.884, 11.902, 0.0], [3.572, 3.955, 38.425]], "species": ["Al", "Al", "Al", "Al", "Al", "Al", "Al", "Al", "Ga", "Al", "Al", "Al", "Al", "Al", "Al", "O", "O", "O", "O", "Al", "O", "Al", "O", "Ga", "O", "Al", "O", "Ga", "O", "Ga", "O", "O", "O", "O", "Ga", "Ga", "O", "O", "O", "Ga", "O", "O", "Ga", "O", "Ga", "Ga", "Ga", "Ga", "Ga", "Ga", "O", "O", "O", "O", "O", "O", "Ga", "Ga", "Ga", "Ga", "O", "O", "O", "O", "O", "O", "Ga", "Ga", "Ga", "Ga", "O", "O", "O", "O", "O", "O", "Ga", "Ga", "Ga", "Ga", "O", "O", "O", "O", "O", "O", "Ga", "Ga", "Ga", "Ga", "O", "O", "O", "O", "O", "O", "Ga", "Ga", "Ga", "Ga", "O", "O", "O", "O", "O", "O", "Ga", "Ga", "Ga", "Ga", "O", "O", "O", "O", "O", "O", "Ga", "Ga", "Ga", "Ga", "O", "O", "O", "O", "O", "O", "Ga", "Ga", "Ga", "Ga", "O", "O", "O", "O", "O", "O", "Ga", "Ga", "Ga", "Ga", "O", "O", "O", "O", "O", "O", "O", "O", "O", "O", "Ga", "Ga", "Ga", "Ga", "O", "O", "Ga", "Ga", "O", "O", "Ga", "Ga", "O", "O", "O", "O", "O", "Al", "Al", "O", "O", "O", "Al", "O", "Al", "Al", "Al", "Ga", "O", "Al", "Al", "Ga", "Al", "Al", "Al", "Al", "Al", "Al", "Al", "Al", "Al", "Al", "Al", "Al", "Al", "Al", "Al", "Al", "Al", "Al", "Al", "Al", "Al", "Al", "Al", "Al", "Al", "Al", "Al", "Al", "Al", "Al", "Al", "Al", "Al"], "cartesian_positions_angstrom": [[4.877, 9.319, -14.938], [8.025, 9.347, -14.946], [2.299, 0.554, -14.467], [2.393, 3.58, -14.596], [5.031, 6.4, -14.732], [5.232, 3.595, -14.572], [5.297, 0.305, -14.452], [2.292, 6.438, -14.684], [6.338, 10.336, -13.179], [6.502, 7.86, -13.181], [3.666, 8.095, -12.703], [1.001, 3.773, -12.436], [3.854, 11.081, -12.403], [3.843, 3.118, -12.275], [4.014, 0.59, -12.142], [3.193, 9.56, -11.64], [6.688, 5.3, -11.389], [3.782, 6.822, -11.337], [7.067, 7.959, -10.402], [5.004, 5.612, -10.806], [1.398, -0.008, -10.792], [2.12, 6.454, -10.727], [3.985, 4.157, -10.725], [1.247, 1.91, -10.708], [7.232, 11.67, -10.572], [7.498, 9.787, -10.514], [5.888, 9.808, -9.201], [4.327, 10.838, -9.259], [2.756, 2.068, -9.145], [4.328, 0.997, -9.191], [5.507, 6.023, -9.143], [5.907, 1.938, -9.115], [2.746, 9.903, -9.023], [2.591, 5.858, -9.104], [3.058, 3.975, -9.016], [5.821, 7.909, -8.928], [4.381, 11.838, -7.674], [1.552, 3.862, -7.636], [4.284, 0.047, -7.598], [5.814, 4.903, -7.672], [7.134, 8.013, -7.515], [4.471, 7.935, -7.568], [2.902, 6.988, -7.654], [4.221, 3.988, -7.559], [1.315, 1.859, -7.618], [7.38, 10.052, -7.531], [4.361, 10.854, -6.112], [4.339, 1.084, -6.081], [2.975, 4.062, -6.052], [5.705, 7.83, -6.037], [2.756, 9.966, -6.04], [5.962, 1.935, -6.075], [5.938, 9.845, -6.083], [2.754, 2.07, -6.088], [2.858, 5.992, -6.092], [5.853, 5.894, -6.106], [5.802, 4.873, -4.557], [2.89, 7.029, -4.557], [7.328, 10.013, -4.557], [1.364, 1.888, -4.557], [4.192, 3.996, -4.557], [4.5, 7.906, -4.557], [1.58, 3.888, -4.557], [7.111, 8.013, -4.557], [4.309, 0.045, -4.557], [4.382, 11.857, -4.557], [4.339, 10.824, -3.038], [4.352, 1.078, -3.038], [2.982, 4.062, -3.038], [5.709, 7.839, -3.038], [2.729, 9.947, -3.038], [5.962, 1.955, -3.038], [5.926, 9.839, -3.038], [2.766, 2.062, -3.038], [2.847, 5.996, -3.038], [5.844, 5.906, -3.038], [5.802, 4.873, -1.519], [2.89, 7.029, -1.519], [7.328, 10.013, -1.519], [1.364, 1.888, -1.519], [4.192, 3.996, -1.519], [4.5, 7.906, -1.519], [1.58, 3.888, -1.519], [7.111, 8.013, -1.519], [4.309, 0.045, -1.519], [4.382, 11.857, -1.519], [4.339, 10.824, 0.0], [4.352, 1.078, 0.0], [2.982, 4.062, 0.0], [5.709, 7.839, 0.0], [2.729, 9.947, 0.0], [5.962, 1.955, 0.0], [5.926, 9.839, 0.0], [2.766, 2.062, 0.0], [2.847, 5.996, 0.0], [5.844, 5.906, 0.0], [5.802, 4.873, 1.519], [2.89, 7.029, 1.519], [7.328, 10.013, 1.519], [1.364, 1.888, 1.519], [4.192, 3.996, 1.519], [4.5, 7.906, 1.519], [1.58, 3.888, 1.519], [7.111, 8.013, 1.519], [4.309, 0.045, 1.519], [4.382, 11.857, 1.519], [4.339, 10.824, 3.038], [4.352, 1.078, 3.038], [2.982, 4.062, 3.038], [5.709, 7.839, 3.038], [2.729, 9.947, 3.038], [5.962, 1.955, 3.038], [5.926, 9.839, 3.038], [2.766, 2.062, 3.038], [2.847, 5.996, 3.038], [5.844, 5.906, 3.038], [5.802, 4.873, 4.557], [2.89, 7.029, 4.557], [7.328, 10.013, 4.557], [1.364, 1.888, 4.557], [4.192, 3.996, 4.557], [4.5, 7.906, 4.557], [1.58, 3.888, 4.557], [7.111, 8.013, 4.557], [4.309, 0.045, 4.557], [4.382, 11.857, 4.557], [4.34, 10.844, 6.099], [4.343, 1.065, 6.087], [2.982, 4.068, 6.093], [5.7, 7.837, 6.096], [2.73, 9.971, 6.071], [5.951, 1.938, 6.062], [5.92, 9.851, 6.084], [2.763, 2.052, 6.072], [2.848, 6.001, 6.084], [5.834, 5.903, 6.086], [7.32, 10.017, 7.565], [1.36, 1.89, 7.548], [2.867, 7.041, 7.602], [5.812, 4.855, 7.604], [1.578, 3.863, 7.567], [7.099, 8.043, 7.577], [4.479, 7.929, 7.623], [4.272, 0.046, 7.623], [4.382, 11.863, 7.639], [4.194, 3.981, 7.621], [2.681, 10.051, 9.097], [5.942, 1.907, 9.066], [2.856, 5.967, 9.104], [5.801, 5.914, 9.103], [3.044, 4.079, 9.18], [5.633, 7.825, 9.181], [4.34, 1.039, 9.171], [4.298, 10.871, 9.206], [2.794, 2.068, 9.129], [5.851, 9.872, 9.194], [1.36, 2.12, 10.488], [7.282, 9.83, 10.579], [7.101, 7.992, 10.436], [1.578, 3.967, 10.483], [2.774, 6.986, 10.625], [5.874, 4.991, 10.684], [4.442, 7.769, 10.701], [1.456, 0.091, 10.763], [4.338, 3.949, 10.731], [4.293, 0.061, 10.817], [2.786, 10.068, 11.883], [2.892, 11.912, 12.0], [2.859, 0.064, 12.07], [5.85, 1.97, 12.023], [2.772, 1.941, 12.081], [6.035, 6.04, 12.216], [4.26, 3.028, 12.288], [3.056, 6.397, 12.366], [4.739, 7.292, 12.452], [1.649, 5.78, 13.342], [1.377, 2.223, 13.381], [5.681, 9.668, 13.365], [1.535, 3.986, 13.485], [2.534, 9.863, 13.66], [4.237, 11.748, 14.419], [4.376, 3.784, 14.754], [4.245, 8.292, 15.139], [1.464, 3.95, 15.39], [7.181, 8.132, 15.235], [5.637, 6.023, 15.73], [3.005, 6.034, 15.813], [2.958, 1.678, 15.919], [5.764, 1.745, 15.951], [5.838, 10.47, 16.141], [2.822, 10.503, 16.32], [1.455, 0.24, 17.901], [4.313, 0.267, 17.926], [4.317, 3.101, 17.954], [4.358, 5.938, 18.128], [4.351, 8.844, 17.925], [1.453, 3.036, 17.977], [7.234, 5.918, 17.98], [7.231, 8.788, 17.968], [2.88, 1.613, 19.959], [5.782, 1.569, 19.908], [5.813, 4.487, 19.94], [5.81, 7.377, 19.972], [5.762, 10.43, 19.715], [2.865, 4.507, 19.965], [2.898, 7.399, 19.955], [2.893, 10.449, 19.697], [4.339, 3.133, 21.828], [1.392, 3.074, 21.91], [7.301, 5.93, 21.968], [7.249, 8.943, 21.721], [4.325, -0.108, 21.623], [4.361, 5.984, 21.997], [4.348, 8.989, 21.777], [1.409, -0.057, 21.727]]}}], "notes_on_the_results": {"notes": ["in cells 1 and 2 one or more of the contact's atoms have at least four O neighbours, as in their oxide, which the mixed layer's thickness can miss; the barrier is that of this reacted interface", "in cells 1 and 2 the two interfaces together hold much more O than the semiconductor's formula gives, as the search could add and remove atoms; a real contact with less O to draw on could have another barrier", "at electron barriers under 0.31 eV the Fermi level is inside r²SCAN's own conduction band, whose electrons may hold the barrier up", "in all of its cells the two crystals have mixed, so the interface isn't abrupt: the barrier there is that of the mixed layer found, and not of the contact's own crystal and face, and the interface energy includes the heat of that reaction, as far as this thin cell and short search let it go", "the search could add or remove atoms at the chemical potentials given, as if from a reservoir, and the interface energy includes what that gained; had the two crystals been their only source, with pure elements left over, the same cells would give −1.06 J/m², or less if those elements reacted in turn", "in cell 1 the thin contact has sheared, changed its structure or lost its order, as most atoms in its middle have left its crystal's sites, and the interface energy includes what that gained", "the valence edge is the highest level on the k-mesh, without spin–orbit coupling, so the gap and the hole barrier may be a little over this method's converged values"]}, "run_times": ["structure search with the learned potential PET-MAD, 4 runs (202 to 225 atoms): 1,038 to 1,201 s each on 16 vCPUs (AMD EPYC).", "r²SCAN relaxation, 2 runs (215 to 225 atoms): 259 to 305 s each on 16 vCPUs (AMD EPYC).", "r²SCAN single point (225 atoms): 1,012 s on 16 vCPUs (AMD EPYC).", "r²SCAN single point (215 atoms): 169 s on 16 vCPUs (AMD EPYC)."]}